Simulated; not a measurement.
{"formula": "HfZn2", "space_group": "Fd-3m", "property": "sound speeds, the Debye temperature, and rough estimates of the thermal conductivity", "method": {"name": "Christoffel's equation for sound, starting from the crystal as relaxed in PBE+D3", "program": "dft", "run_in": "PBE+D3", "by_quantity": ["Debye temperature, longitudinal speed of sound, transverse speed of sound: PBE+D3, from the elastic constants"], "in_general": "The elastic constants, from strained cells in the ground state's own method, give the speeds and the Debye temperature. Cahill's model gives the conductivity of a glass, and Slack's formula a rough one for the crystal, with no scattering calculated and the anharmonicity guessed from Poisson's ratio. In our test on 51 measured crystals, with r²SCAN's elastic constants, Slack's was typically off by a factor of 2.6, either way. The ground state's own program gives the stresses. Our own scripts fit the elastic constants to them, and apply the published formulas."}, "values": {"longitudinal_sound_speed_of_a_polycrystal_in_km/s": 4.44, "shear_sound_speed_of_a_polycrystal_in_km/s": 2.5, "Debye_mean_of_the_sound_speeds_in_km/s": 2.78, "highest_sound_speed_in_any_direction_in_km/s": 4.45, "lowest_sound_speed_in_any_direction_in_km/s": 2.46, "acoustic_impedance_of_a_polycrystal_in_MRayl": 47.8, "Debye_temperature_from_the_elastic_constants_in_K": 329, "least_lattice_thermal_conductivity_at_300_K_by_Cahill's_model_in_W/(m_K)": 0.77, "lattice_thermal_conductivity_at_300_K_by_Slack's_formula_in_W/(m_K)": null}, "structure": {"origin_choice": 2, "cell": {"a": 7.251}, "sites": [["Hf", "8a", 0.125, 0.125, 0.125], ["Zn", "16d", 0.5, 0.5, 0.5]], "relaxed_in": "PBE+D3", "starting_structure": "a measured one from the Crystallography Open Database"}, "notes_on_the_results": {"notes": ["Sound, from the elastic constants by the DFT code's PBE+D3: in a polycrystal 4.44 km/s lengthwise and 2.50 in shear, from a bulk modulus of 122 GPa, a shear modulus of 67.2 GPa and a density of 10.78 g/cm³. Its acoustic impedance is 47.8 MRayl.", "The three waves' speeds in km/s are 4.41, 2.52 and 2.52 along a. Over all directions they range from 2.46 to 4.45.", "Debye temperature: 329 K, from a mean speed of 2.78 km/s, which is over the single crystal's directions and weights the slowest waves most.", "Cahill's model gives 0.77 W/(m K) at 300 K for the conductivity that its lattice would have as a glass, which is roughly the least that it could have.", "In PBE+D3 it is a metal, whose electrons carry and scatter heat, so Slack's estimate is left out."]}, "run_times": {"this_calculation": ["PBE+D3 relaxation in a fixed cell for the elastic constants, 3 runs (6 atoms, 13×13×13 k-mesh, spin-polarised): from 12 s (1 step) to 74 s (3 steps) on 16 vCPUs, summing to 2.4 min."]}}